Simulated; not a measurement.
{"formula": "V4S9Br4", "space_group": "P4/nmm", "property": "altermagnetism and spin splitting", "method": {"name": "r²SCAN+rVV10", "program": "dft", "known_error": "Its classing of a given order agreed with a second analysis for all 137 antiferromagnets in our tests, and r²SCAN overstated the largest splitting by 40% in the one metal that we set against photoemission (Yang et al., arXiv:2405.12575)."}, "notes": ["These values belong to the calculated collinear order, which may well not be the real one, and another order would have others.", "The remaining notes are on the crystal's structure and ground state.", "Without a U, the gap in r²SCAN+rVV10 of a compound with moments on an open d shell can be several times too narrow.", "r²SCAN+rVV10 can choose the wrong magnetic order, or give one to a crystal that really has none."], "caution": "Some of these results are doubtful; see the notes after them.", "values": {"is_altermagnet": true, "largest_spin_moment_within_a_sphere_μB": 1.28, "wave_type": "d", "mean_splitting_in_the_top_1_eV_of_filled_states_eV": 0.006, "mean_splitting_in_the_bottom_1_eV_of_empty_states_eV": 0.008, "largest_splitting_in_those_filled_states_eV": 0.051, "is_clearly_below_other_sorts_of_order": false, "best_other_order_less_best_altermagnet_meV_per_magnetic_atom": 0.2}, "structure": {"origin_choice": 2, "cell": {"a": 10.92, "c": 7.021}, "sites": [["V", "8j", 0.1111, 0.1111, 0.1252], ["S", "2c", 0.25, 0.25, 0.9777], ["S", "8i", 0.25, 0.0354, 0.3588], ["S", "8i", 0.25, 0.5578, 0.1094], ["Br", "8j", 0.0519, 0.0519, 0.7768]], "relaxed_in": "r²SCAN+rVV10", "starting_structure": "a calculated one from the Materials Project"}, "ground_state": {"method": "r²SCAN+rVV10", "program": "dft", "energy_above_hull_meV_per_atom": 0, "magnetic_order": "antiferromagnetic"}, "notes_on_the_results": {"notes": ["In the calculated order, spins are opposed in half of the V–V pairs at 3.03 Å and in none at 3.86 Å. The real crystal's pattern can be another.", "It is an altermagnet, of d-wave type. No translation or inversion takes one spin's atoms to the other's, but a twofold rotation does. So the two spins' bands are split, with a sign that changes across two surfaces through Γ. Of the orders that were searched, the best that isn't an altermagnet lies within 1 meV per V of it, which is too close to rank. That compares the best order of each sort on the structure and k-points of the search's rougher runs, and so leaves out what each gains by relaxing. The two oppose about the same shares of the near pairs of spins, so a list of orders by those shares may show them as one. An order that alternates from cell to cell is no altermagnet. For each of the 7 distinct ways to double the cell, the one that is most like this order was also run, with no atom moved from this order's own relaxed structure. The lowest of those, which alternates across the (001) planes, lies within 1 meV per V of it, which is too close to rank. The energy that is given for the best other order counts the lowest of the doubled cells too.", "The splittings leave out spin–orbit coupling, and are between each band and the same band of the other spin at its k-point. A mean splitting is over a mesh of 251 k-points that is skewed to keep off the planes where symmetry allows no splitting. The largest splitting found in the top 1 eV of the filled states is 0.051 eV, between −1.04 and −0.99 eV from the valence top, at a point near k = (0.43, 0.25, 0.34). Bands are paired in order of energy, which understates a splitting where they cross. Here k is in the reciprocal axes of the conventional cell.", "The remaining notes are on the crystal's structure and ground state.", "In its magnetic order, a distortion shifts atoms by up to 0.03 Å, which is averaged out in the structure that is given."]}, "run_times": {"this_property": ["r²SCAN+rVV10 single point with band energies (34 atoms, 54 k-points, bands at 125 k-points, spin-polarised): 2.2 min on 16 vCPUs (AMD EPYC).", "r²SCAN+rVV10 single point, 8 runs (spin-polarised): from 25 s (34 atoms, 32 k-points) to 67 s (68 atoms, 16 k-points) on 16 vCPUs (AMD EPYC), summing to 5.9 min.", "Together these used 2.2 vCPU-hours."]}}